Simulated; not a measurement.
{"formula": "GaMo4S8", "space_group": "F-43m", "property": "relaxed structure and ground state", "method": {"name": "revPBE+D3", "program": "dft", "in_general": "The crystal is relaxed with density functional theory in a plane-wave PAW code, using revPBE+D3, with spin. That is revPBE, a GGA functional, with the D3(BJ) correction for dispersion forces. DFT starts from a learned potential's guess (PET-MAD or PET-OMat) where that lies near the starting structure, and from the starting structure too where the guess goes far. A few collinear magnetic orders are tried wherever a moment survives, and the relaxation keeps the starting symmetry unless such an order lowers it. All this is at 0 K, for perfectly ordered crystals, without zero-point energy, spin–orbit coupling or a Hubbard U.", "caveats": ["The ground state's runs didn't search the filling of the open d or f shell, so a state of lower energy, perhaps with a gap, may have been missed."]}, "caution": "Some of these results are doubtful; see the notes after them.", "values": {"volume_Å3_per_atom": 17.07, "density_g_per_cm3": 5.31, "formation_energy_eV_per_atom": -0.86, "band_gap_eV": 0.0, "magnetic_order": "ferromagnetic", "net_spin_moment_μB_per_formula_unit": 1.0, "largest_atomic_spin_moment_μB": 0.15}, "structure": {"cell": {"a": 9.611}, "sites": [["Ga", "4a", 0, 0, 0], ["Mo", "16e", 0.397, 0.397, 0.397], ["S", "16e", 0.1358, 0.1358, 0.1358], ["S", "16e", 0.6362, 0.6362, 0.6362]], "relaxed_in": "revPBE+D3", "starting_structure": "a measured one from the Crystallography Open Database", "before_relaxation": {"space_group": "F-43m", "cell": {"a": 9.74}, "sites": [["Ga", "4a", 0, 0, 0], ["Mo", "16e", 0.3974, 0.3974, 0.3974], ["S", "16e", 0.135, 0.135, 0.135], ["S", "16e", 0.6343, 0.6343, 0.6343]]}}, "measured": ["Measured at an unlisted temperature: a = 9.740 Å (Journal of Solid State Chemistry, 1984; COD 1008242). The relaxed volume is 3.9% smaller. In the measured cell, the relaxed fractional coordinates put every atom within 0.04 Å of its measured place."], "notes_on_the_results": {"notes": ["Relaxed GaMo₄S₈: space group F-43m, 13 atoms in the primitive cell, 17.07 Å³ per atom, 5.31 g/cm³", "Neighbours: Ga has 4 S at 2.26 Å [GaS₄ tetrahedron]. Mo has 6 S (3 at 2.34 and 3 at 2.55 Å) and 3 Mo at 2.80 Å [MoS₆ octahedron, angles 75 to 104°]. S1 has 1 Ga at 2.26 Å and 3 Mo at 2.55 Å. S2 has 3 Mo at 2.34 Å.", "Formation energy: −0.860 eV per atom, from α-Ga (space group Cmce), bcc Mo (space group Im-3m) and orthorhombic S₈ (space group Fddd).", "Magnetism: ferromagnetic, with a net moment of 1.00 μB per formula unit (μ₀M = 0.052 T). The moments within atomic spheres, whose radii are about 0.4 of each atom's shortest bond and so grow with it, are Mo 0.15 μB. DFT often gives a metal weak moments that the real one lacks, so these may not be real.", "This is the lowest state found from 14 collinear starts. On the structure relaxed from parallel spins, rougher runs with fewer k-points give the states these energies in meV per Mo: parallel, 0; no moments, +5.9. With the full k-points, and relaxed only where that promised a gain, the best other state lies 5.9 meV per Mo higher.", "The Mo ions lie on a symmetry axis with their d level partly filled. Uniform strains that split it led to no clearly lower state, but no run started from a Jahn–Teller distortion that alternates from ion to ion. So revPBE+D3 could have missed a gap that needs such a distortion, or an order of the orbitals or charges.", "Band gap (revPBE+D3): none, so it is a metal. Its Fermi level lies about 0.1 eV below a gap of about 1.2 eV, with 1 hole between them for every 13 atoms. The density of states at the Fermi level, averaged over about 0.1 eV, is 0.72 per eV per atom. Its spin polarisation is 71%, in favour of the minority spin. It is a half-metal: the majority spin has a gap of 1.37 eV, with the Fermi level 0.08 eV above the gap's lower edge. But the average reaches an edge of that gap, so the polarisation isn't a half-metal's 100% in the other spin, and the crystal may only be near one."]}, "run_times": {"this_calculation": ["revPBE+D3 single point, 15 runs (13 atoms): from 5 s (6×6×6 k-mesh, light settings) to 21 s (6×6×6 k-mesh, spin-polarised, light settings) on 4 vCPUs (AMD EPYC), summing to 2.2 min.", "revPBE+D3 single point, 3 runs (26 atoms, 108 k-points, spin-polarised, light settings): 9 to 15 s each on 16 vCPUs, summing to 36 s.", "revPBE+D3 relaxation, 4 runs (13 atoms, spin-polarised): from 9 s (400 k-points, 2 steps) to 17 s (200 k-points, 5 steps) on 16 vCPUs, summing to 48 s.", "revPBE+D3 single point with band energies (13 atoms, 432 k-points, bands at 45 k-points, spin-polarised): 9 s on 16 vCPUs (AMD EPYC).", "revPBE+D3 single point with band energies (13 atoms, 432 k-points, bands at 4 k-points, spin-polarised): 14 s on 4 vCPUs (AMD EPYC).", "s-dftd3, D3 dispersion energies at several volumes (13 atoms): 1 s on 4 vCPUs (AMD EPYC).", "Together these used 35 vCPU-minutes."]}}